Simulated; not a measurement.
{"formula": "WS2", "space_group": "P6_3/mmc", "property": "a calculation that gave no result", "of": {"calculation": "the study of a defect in HSE06", "settings": {"put": "Re", "on": "W", "light": true}}, "method": {"name": "the study of a defect in HSE06, for the crystal as relaxed in r²SCAN+rVV10", "program": "VASP 6.6.1"}, "notes": ["The remaining notes are on the crystal's structure and ground state.", "The gap in r²SCAN+rVV10 is typically 20 to 30% too narrow, by our tests."], "structure": {"cell": {"a": 3.17, "c": 12.492}, "sites": [["W", "2c", "1/3", "2/3", 0.25], ["S", "4f", "1/3", "2/3", 0.6249]], "relaxed_in": "r²SCAN+rVV10", "starting_structure": "a measured one from the Crystallography Open Database"}, "ground_state": {"method": "r²SCAN+rVV10", "program": "our DFT code", "energy_above_hull_meV_per_atom": 0, "magnetic_order": "none"}, "notes_on_the_results": {"notes": ["Not enough of the hybrid's runs finished soundly to give an energy."]}, "run_times": {"this_calculation": ["Our DFT code, r²SCAN single point, 2 runs (6 atoms): 5 s (98 k-points) and 5 s (432 k-points) on 4 vCPUs (AMD EPYC).", "Our DFT code, r²SCAN single point with band energies, 4 runs (6 atoms): from 4 s (98 k-points, bands at 7 k-points) to 5 s (98 k-points, bands at 21 k-points) on 4 vCPUs (AMD EPYC), summing to 18 s.", "Our DFT code, HSE06 single point with band energies (6 atoms, 243 k-points, bands at 4 k-points): 33 s on 16 vCPUs (AMD EPYC).", "Our DFT code, r²SCAN DFPT Γ-point phonons, permittivity and Born charges with their ground state (6 atoms, 243 k-points, 243-point k-mesh for the density and further k-points of its own for the field's response): 18 s on 16 vCPUs (AMD EPYC).", "pydefect, finite-size charge corrections, 28 runs: 2 to 5 s each on 4 vCPUs, summing to 81 s."]}}